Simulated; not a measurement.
{"property": "capture of carriers at a defect's level", "host": "Hf₀.₅Zr₀.₅O₂ in hafnia's polar orthorhombic form, with Hf and Zr in alternate (001) planes", "formula": "HfZrO4", "space_group": "Pc", "defect": "Sr on a site of Hf next to Sr on a site of Hf", "symbol": "Sr_Hf–Sr_Hf", "level": "(-1/-2)", "series": ["Capture at the levels of Sr_Hf–Sr_Hf in Hf₀.₅Zr₀.₅O₂ in hafnia's polar orthorhombic form, with Hf and Zr in alternate (001) planes", "Capture at the (-1/-2) level of Sr_Hf in Hf₀.₅Zr₀.₅O₂ in hafnia's polar orthorhombic form, with Hf and Zr in alternate (001) planes, alone and with a neighbouring defect"], "method": "Every value is calculated by DFT, and not measured, in our plane-wave PAW DFT code. Each is under its method's name: the screened hybrid HSE06; DD-r²SCAN, which is r²SCAN with a share of 1/ε∞ = 0.205 of unscreened exact exchange; the middle-range hybrid HISS; or plain r²SCAN, whose gap is too narrow. The cell has 144 sites, on r²SCAN's lattice, with one mean-value k-point and smooth cutoffs centred on 510 eV (HSE06 and HISS) and 540 eV (DD-r²SCAN and r²SCAN). Each charge's start came from a search of many sites, shapes and spins in r²SCAN and HSE06, on an earlier build. HSE06 relaxed those starts. To find two states that a downhill path joins, one charge's structure is then given the other charge and relaxed. Each method relaxed both states at those spins, and followed each along the line through the minima, with closed shells kept unpolarised. Lower electronic states were searched for at both minima's structures, and not at the other points. The points take a looser SCF tolerance than the default, which moved a test's energy by under 0.2 meV. Where the carrier leaves its orbital on the defect, the difference of the two curves is extended as a straight line. Levels have Kumagai and Oba's correction (Phys. Rev. B 89, 195205), and count from that method's own band edges. The ions beyond the cell are added, as a second vibration that a point charge displaces, to the relaxation energies, Huang–Rhys factors, light, barriers and cross-sections. Cross-sections follow Alkauskas, Yan and Van de Walle (Phys. Rev. B 90, 075202), on each method's anharmonic curves. All take HSE06's electron–phonon coupling with the bands within 26 meV of the edge, uncorrected for the cell's charge, and a point charge's Sommerfeld factor at HSE06's harmonic mean mass. That analysis is by our own code. There is no spin–orbit coupling, dispersion term, vibrational entropy or narrowing of the gap by vibrations.", "lab_check": {"result": "This kind missed most of the marks that were set before it was compared with measurements. Only its levels passed. The figures are HSE06's, mostly for Si, Ge and GaN, and no gate oxide or silicon nitride was checked.", "levels": "Passed in HSE06 and DD-r²SCAN, and missed in the other two. 55 of 57 were found, and missed by 0.13 eV on average (10% of the gap), and by up to 0.67. DD-r²SCAN's missed by 0.13, HISS's by 0.18 and r²SCAN's by 0.28. Differences within a host missed by 0.14 eV, which is 90% of their mean size, though those over 0.2 eV had the right sign in 93% of pairs. The only three in oxides (Ga₂O₃ and ZnO) were all about 0.4 eV too shallow (34 to 71% of their depth). HSE06's gaps of GaN and AlN are 8% too narrow, and the other hybrids' 5 to 16% too wide. Oxides' gaps may be further off.", "relaxation_energies": "Missed. 20 were too large by 0.17 eV on average (53% of the measured mean), as an offset and not a factor, and the other hybrids' were larger still. In GaN about 0.07 eV of that comes from how the measured ones are defined. Changes within a host were good to 28%, and those over 0.1 eV had the right sign in 96% of pairs. Ten phonon energies were 37% too low, largely as they leave out the ions beyond the cell.", "light": "Missed. All 16 energies were too low, by 0.45 eV on average (17%; DD-r²SCAN's missed by 12% and HISS's by 11%) and by up to 1.3 in ZnO, though changes over 0.2 eV within a host all had the right sign. Ten widths in GaN were within 11% on average, but their order was unreliable.", "cross_sections": "Missed badly. 30 of 44 got a value. The 16 that release under three times their relaxation energy were off by a median factor of 10, and by up to 10⁵. The other 14 were off by a median factor of about 6,000, and by up to 10¹⁰ or more, nearly all too low, as were all 7 at attractive centres.", "barriers": "Missed. The cross-sections' own had a value for only 11, which missed by 0.02 eV on average, or as much as their size. Of the 16 classical barriers on the curves, 8 were under 0.1 eV, and the rest were 0.12 to 2.3 eV. So a high barrier or a small cross-section here doesn't show that the real capture is slow."}, "known_error": "A random sample, of 69 levels of 25 defects, was repeated in HSE06 in a cell about twice as large, at one k-point. In gaps over 2 eV the levels moved by 0.3% of the gap on average, the relaxation energies by 1.5% of their mean and the barriers by 5% of theirs. In narrower gaps those were 1.3%, 7% and 27%, the last mostly in a few cases. Cross-sections typically moved under twofold, but at worst by over 10⁵ (in Ge). By the later, fuller set of those repeats, about one in nine distances between the minima, and one in seven Huang–Rhys factors, moved by 10% or more. Searching 26 crossings in all coordinates changed their barriers by about 20% of their mean, and lowered 5 by over 0.1 eV. In a small cell, VASP's HSE06 repeated 172 sums of the two relaxation energies to 0.3% of their mean in the wider gaps, and to 0.5% in the narrower. In one more it ended in another electronic state, and was 55% higher. A barrier that rests on an extended curve is rough. Searching 61 defects again, with three times the random moves, found a lower state at 7 of their 183 stable charges (4%).", "definitions": "Q is the mass-weighted distance along the straight line from the higher charge's minimum (x = 0) to the lower's (x = 1). A charge's relaxation energy is its energy at the other's structure above its own minimum. Its phonon energy is from the cell's curvature along Q about that minimum, and its Huang–Rhys factor counts the phonons in its relaxation. A barrier on the curves is the least classical energy at which the two states meet, with the carrier at its band's edge. Tunnelling or a crossing off the line can make a real activation energy far lower, and a repulsive centre's field adds to it. Marcus's is (released − λ)²/4λ, for the mean relaxation energy λ, where the two are within twofold. A capture is inverted if it releases more than the final charge's relaxation energy. Light's energies are vertical ones, between the level and that band's edge. They're given where they lie in the gap and both charges keep the carrier on the defect, and don't show that it glows. A width is at half height, for a Gaussian. It takes one vibration along the line for all those in the cell, and so is narrower than they would give wherever soft and stiff ones both take part. A cross-section is for direct capture by many phonons alone, into one final structure, and is the coefficient over √(3kT/m), with the density-of-states mass. It leaves out capture through excited or hydrogen-like states, other vibrations, Auger capture and light, so a real one can be far larger. The carrier is taken to be in its band, though many oxides trap holes by themselves. A host's atom between the sites, with an empty site beside it, has sometimes just swung aside by about 1 Å, with its bonds whole. A small v is a vacancy.", "notes_with_values_in_HSE06_unless_they_name_another_method": ["In this host HSE06 traps a hole with no defect, about 0.35 eV from its band's edge. So a defect binds one only by as much as its level is deeper than that.", "Some of these results are doubtful; see the notes after them."], "band_gap_eV": {"HSE06": 5.62, "DD-r²SCAN": 6.33, "HISS": 6.49, "r²SCAN": 4.47}, "level_above_valence_band_eV": {"HSE06": 1.09, "DD-r²SCAN": 1.47, "HISS": 1.55, "r²SCAN": 0.45}, "distance_between_the_minima_u½Å": {"HSE06": 3.29, "DD-r²SCAN": 3.26, "HISS": 3.29, "r²SCAN": 3.03}, "longest_move_of_an_atom_Å": {"HSE06": 0.23, "DD-r²SCAN": 0.23, "HISS": 0.24, "r²SCAN": 0.21}, "part_of_each_relaxation_energy_from_ions_beyond_the_cell_eV": 0.29, "states": [{"charge": -1, "net_spin_μB": 1, "structure_in_HSE06": "One Sr lies on a 7-fold site of Hf, with 8 O at 2.34 to 3.08 Å. One Sr lies 0.46 Å from a 7-fold site of Hf, with 8 O at 2.22 to 2.70 Å. Those two atoms are 3.69 Å apart. Of the host's other atoms, these have drawn together: Hf–O from 3.55 to 2.85 Å and O–O from 2.54 to 1.46 Å.", "relaxation_is_a_rough_one_from_an_extended_curve_in": "r²SCAN", "relaxation_energy_eV": {"HSE06": 1.1, "DD-r²SCAN": 1.22, "HISS": 1.42, "r²SCAN": 0.9}, "phonon_energy_meV": {"HSE06": 30, "DD-r²SCAN": 31, "HISS": 32, "r²SCAN": 26}, "Huang_Rhys_factor": {"HSE06": 31.0, "DD-r²SCAN": 34.0, "HISS": 39.0, "r²SCAN": 27.0}}, {"charge": -2, "net_spin_μB": 0, "structure_in_HSE06": "One Sr lies on a 7-fold site of Hf, with 8 O at 2.34 to 3.05 Å. One Sr lies 0.42 Å from a 7-fold site of Hf, with 8 O at 2.22 to 2.72 Å. Those two atoms are 3.69 Å apart. Of the host's other atoms, these have drawn together: Hf–O from 3.55 to 2.83 Å and O–O from 2.54 to 1.46 Å.", "relaxation_energy_eV": {"HSE06": 1.63, "DD-r²SCAN": 1.66, "HISS": 1.75, "r²SCAN": 1.35}, "phonon_energy_meV": {"HSE06": 32, "DD-r²SCAN": 32, "HISS": 33, "r²SCAN": 31}, "Huang_Rhys_factor": {"HSE06": 46.0, "DD-r²SCAN": 46.0, "HISS": 48.0, "r²SCAN": 38.0}}], "electron_capture": {"reaction": "Sr_Hf–Sr_Hf(-1) + e⁻ → Sr_Hf–Sr_Hf(-2)", "centre": "repulsive", "energy_released_eV": {"HSE06": 4.53, "DD-r²SCAN": 4.87, "HISS": 4.94, "r²SCAN": 4.02}, "barrier_rests_on_an_extended_curve_in": "r²SCAN", "Marcus's_barrier_eV": {"HSE06": 1.84, "DD-r²SCAN": 2.05, "HISS": 1.78, "r²SCAN": 1.87}, "emitted_light_eV": {"HSE06": 2.9, "DD-r²SCAN": 3.21, "HISS": 3.19, "r²SCAN": 2.67}, "its_width_at_0_K_eV": {"HSE06": 0.64, "DD-r²SCAN": 0.64, "HISS": 0.66, "r²SCAN": 0.6}, "absorbed_light_that_frees_the_carrier_eV": {"DD-r²SCAN": 6.08, "HISS": 6.37}, "direct_multiphonon_cross_section_at_300_K_cm²": {"HSE06": "under 1e-24", "DD-r²SCAN": "under 1e-24", "HISS": "under 1e-24", "r²SCAN": "under 1e-24"}, "in_HSE06": {"coupling_eV_per_u½Å": 0.022, "coupling_taken_at": "Sr_Hf–Sr_Hf(-1)", "Sommerfeld_factor_at_300_K": 0.015}}, "hole_capture": {"reaction": "Sr_Hf–Sr_Hf(-2) + h⁺ → Sr_Hf–Sr_Hf(-1)", "centre": "attractive", "energy_released_eV": {"HSE06": 1.09, "DD-r²SCAN": 1.47, "HISS": 1.55, "r²SCAN": 0.45}, "barrier_rests_on_an_extended_curve_in": "HSE06, DD-r²SCAN, HISS and r²SCAN", "barrier_on_the_curves_eV": {"HSE06": 0.0, "DD-r²SCAN": 0.01, "HISS": 0.0, "r²SCAN": 0.06}, "Marcus's_barrier_eV": {"HSE06": 0.01, "DD-r²SCAN": 0.0, "HISS": 0.0, "r²SCAN": 0.1}, "emitted_light_eV": {"DD-r²SCAN": 0.25, "HISS": 0.13}, "absorbed_light_that_frees_the_carrier_eV": {"HSE06": 2.72, "DD-r²SCAN": 3.12, "HISS": 3.3, "r²SCAN": 1.8}, "doubts_on_the_cross_section": "A value over 1.7e-14 cm² passes what s-wave scattering allows at 300 K, so it only shows that the capture is very fast.", "direct_multiphonon_cross_section_at_300_K_cm²": {"HSE06": 2.2e-13, "DD-r²SCAN": 2.2e-13, "HISS": 2.4e-13, "r²SCAN": 2.5e-14}, "its_range_among_the_hybrids_in_decades": 0.0, "in_HSE06": {"coupling_eV_per_u½Å": 0.02, "coupling_taken_at": "Sr_Hf–Sr_Hf(-1)", "Sommerfeld_factor_at_300_K": 18.0, "coefficient_at_300_K_cm³_per_s": 1.6e-06, "cross_section_cm²": {"150 K": 5e-13, "450 K": 1.3e-13}, "its_activation_energy_near_300_K_eV": -0.03}}, "agreement_between_methods": {"the_level_lies": {"in the gap's lower half": "HSE06, DD-r²SCAN, HISS and r²SCAN"}, "the_lower_barrier_on_the_curves_is": {"the hole's": "HSE06, DD-r²SCAN, HISS and r²SCAN"}, "the_electron's_capture_is": {"inverted": "HSE06, DD-r²SCAN, HISS and r²SCAN"}, "the_hole's_capture_is": {"not inverted": "HSE06 and r²SCAN", "inverted": "DD-r²SCAN and HISS"}, "range_of_λ_among_the_hybrids_as_percent_of_its_mean": 15}, "atoms_in_HSE06": {"orbital_that_takes_the_carrier": "By Löwdin's projections at x = 0.5 and one k-point, which can make like atoms differ, it has 49% on O2 (mostly p) and 28% on O15 (mostly p), and 11% on the half of the atoms that is furthest from the defect.", "bonds_and_near_distances_that_change_most_Å_from_-1_to_-2": ["O2–O15 2.07 → 2.40", "O14–Zr1 2.177 → 2.300", "Zr1–O2 2.105 → 1.983", "Zr2–O15 2.157 → 2.038", "Hf1–O16 2.049 → 2.136", "O2–Hf1 2.120 → 2.045", "Hf2–O15 2.279 → 2.226"], "columns": "atom | place at x = 0, in Å from the defect's middle | move to x = 1, in Å | moments at x = 0 and 1, in μB | Bader charges likewise", "nearest_atoms": ["Sr1 | 1.44 1.15 -0.08 | -0.02 -0.01 0.01 | 0.00 0.00 | 1.61 1.61", "Sr2 | -1.44 -1.15 0.08 | 0.03 -0.07 0.04 | 0.04 0.00 | 1.59 1.58", "O1 | -2.65 -2.51 1.36 | -0.02 -0.03 0.03 | 0.00 0.00 | -1.37 -1.37", "O2 | -1.96 0.85 -0.86 | -0.04 -0.21 -0.08 | 0.55 0.00 | -1.02 -1.37", "O3 | 0.69 -1.09 -0.86 | 0.01 -0.02 -0.01 | 0.00 0.00 | -0.74 -0.73", "O4 | 0.04 2.46 1.26 | -0.01 0.01 0.00 | 0.00 0.00 | -1.38 -1.38", "O5 | -0.40 -0.20 1.98 | 0.02 0.00 0.01 | 0.00 0.00 | -1.36 -1.36", "O6 | 3.41 0.20 -0.99 | -0.01 0.01 0.01 | 0.00 0.00 | -1.37 -1.37", "O8 | -2.79 -2.47 -1.42 | -0.02 -0.02 0.01 | 0.00 0.00 | -1.38 -1.38", "O10 | -0.12 2.47 -1.48 | -0.01 -0.01 0.04 | 0.00 0.00 | -1.38 -1.39", "O11 | 2.76 2.80 -1.44 | -0.01 0.00 0.01 | 0.00 0.00 | -1.39 -1.39", "O12 | 2.85 2.76 1.24 | 0.00 -0.01 0.00 | 0.00 0.00 | -1.37 -1.38", "Hf1 | -3.82 1.42 -0.02 | 0.12 0.02 -0.10 | 0.00 0.00 | 2.77 2.76", "Hf2 | -1.05 3.71 -0.07 | -0.03 0.02 -0.02 | 0.00 0.00 | 2.78 2.78", "O13 | 4.79 -0.32 1.66 | 0.00 0.00 0.00 | 0.00 0.00 | -1.38 -1.38", "O14 | 0.22 2.37 -3.97 | 0.01 0.01 0.02 | 0.00 0.00 | -1.39 -1.39", "O15 | -2.69 2.73 -1.32 | -0.02 0.17 -0.04 | 0.34 0.00 | -1.16 -1.37", "O16 | -5.12 2.38 1.25 | 0.03 -0.02 -0.04 | 0.00 0.00 | -1.39 -1.39", "Zr2 | -4.07 3.75 -2.63 | 0.02 0.00 -0.01 | 0.02 0.00 | 2.73 2.72"]}, "curves_in_HSE06": {"columns": "x | Q in u½Å | the cell's energy in eV above its own minimum, of Sr_Hf–Sr_Hf(-1) | of Sr_Hf–Sr_Hf(-2). Brackets mark a point that the curve leaves out, as one charge's electrons are changing their state there or before it, and a dash one that wasn't obtained.", "points": ["-1.37 | -4.52 | 2.608 | (7.661)", "-1.03 | -3.39 | 1.415 | 5.761", "-0.69 | -2.29 | 0.617 | 3.991", "-0.36 | -1.19 | 0.159 | 2.534", "0.00 | 0.00 | 0.000 | 1.343", "0.25 | 0.82 | 0.069 | 0.746", "0.50 | 1.64 | 0.261 | 0.328", "0.75 | 2.47 | 0.542 | 0.081", "1.00 | 3.29 | (0.810) | 0.000", "1.33 | 4.37 | (0.961) | 0.137", "1.69 | 5.55 | (1.406) | 0.596", "2.06 | 6.77 | – | 1.398", "2.45 | 8.05 | – | 2.597"]}, "host_crystal": {"primitive_cell_Å": ["0.0000 5.0511 0.0000", "-0.0077 0.0000 5.0781", "5.2654 0.0000 -0.0080"], "supercell_matrix": [[-2, 1, -1], [1, -2, -1], [-1, -2, 1]], "nearest_image_Å": 12.5, "means_over_directions_in_r²SCAN": {"optical_permittivity": 4.88, "static_permittivity": 23.6, "mean_longitudinal_optical_phonon_meV": 83}, "masses_of_one_band_and_valley_in_HSE06": {"electron": {"density_of_states": 1.8, "harmonic_mean": 1.8}, "hole": {"density_of_states": 2.5, "harmonic_mean": 1.7}}}, "notes_on_the_results": {"notes_with_values_in_HSE06_unless_they_name_another_method": ["Sr_Hf–Sr_Hf(-1) is never the lowest charge (a negative U), by at least 0.33 eV: 0 and -2 are equal at 1.42 eV from the valence band's edge.", "In HSE06 and DD-r²SCAN the carrier changes its orbital on the defect between the minima. The curves keep to one orbital, so barriers beyond that change are less sure."]}, "run_times": ["HSE06 relaxation and search for lower electronic states in our DFT code, 3 runs (144 atoms): 29 to 33 s each on one H100.", "HSE06 in our DFT code: both charges' relaxations, the points of both curves, and the searches for lower electronic states (144 atoms): 249 s on one H100.", "HSE06 relaxation of the perfect supercell, and band edges in the primitive cell, in our DFT code (144 atoms): 24 s on one H200.", "HSE06 electron–phonon couplings with the band edges in our DFT code (144 atoms): 151 s on one H100.", "DD-r²SCAN in our DFT code: both charges' relaxations, the points of both curves, and the searches for lower electronic states (144 atoms): 297 s on one H100.", "DD-r²SCAN relaxation of the perfect supercell, and band edges in the primitive cell, in our DFT code (144 atoms): 24 s on one H200.", "HISS in our DFT code: both charges' relaxations, the points of both curves, and the searches for lower electronic states (144 atoms): 260 s on one H100.", "HISS relaxation of the perfect supercell, and band edges in the primitive cell, in our DFT code (144 atoms): 34 s on one H200.", "r²SCAN in our DFT code: both charges' relaxations, the points of both curves, and the searches for lower electronic states (144 atoms): 962 s on 32 vCPUs (Intel Xeon 6975P-C).", "r²SCAN relaxation of the perfect supercell, and band edges in the primitive cell, in our DFT code (144 atoms): 17 s on 32 vCPUs (AMD EPYC)."]}